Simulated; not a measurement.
{"formula": "RuPtAl2", "space_group": "P4/mmm", "property": "plasma frequency and Fermi velocity", "method": {"name": "r²SCAN", "program": "The DFT code and BoltzTraP2 26.3.1", "known_error": "In our tests on 28 metals, its plasma frequencies missed the measured ones by 13% in the median and were mostly too high, most of all in the magnets Fe and FeSn, at 1.7 and 2.6 times the measured."}, "notes": ["BoltzTraP2 interpolated the bands from 336 irreducible k-points. The sums over the Fermi surface are at 300 K, without spin–orbit coupling. The plasma frequency is Drude's, unscreened. All electrons are taken to have one mean free path λ, which isn't calculated. Correlations that make electrons heavier are left out."], "values": {"plasma_frequency_eV": 4.97, "rms_fermi_velocity_1e5_m_per_s": 9.77, "resistivity_times_mean_free_path_1e-16_ohm_m2": 20.0, "lowest_plasma_frequency_eV": 4.81, "highest_plasma_frequency_eV": 5.27, "resistivity_times_mean_free_path_along_best_axis_1e-16_ohm_m2": 17.8, "resistivity_times_mean_free_path_along_worst_axis_1e-16_ohm_m2": 21.3}, "structure": {"cell": {"a": 4.178, "c": 3.117}, "sites": [["Ru", "1a", 0, 0, 0], ["Pt", "1c", 0.5, 0.5, 0], ["Al", "2e", 0, 0.5, 0.5]], "relaxed_in": "r²SCAN", "starting_structure": "a calculated one from the Open Quantum Materials Database"}, "ground_state": {"method": "r²SCAN", "program": "dft", "energy_above_hull_meV_per_atom": 0, "magnetic_order": "none"}, "notes_on_the_results": {"notes": ["The plasma frequency is 4.81 eV in the ab plane and 5.27 along c, with a root mean square of 4.97. On their own k-mesh, these sums have 0.13 states per eV and atom at the Fermi level.", "The resistivity times λ is 21.3 × 10⁻¹⁶ Ω m² in the ab plane and 17.8 along c, with a harmonic mean of 20.0."]}, "run_times": {"this_property": ["r²SCAN single point with band energies, 3 runs (4 atoms, 784 k-points): from 8 s (bands at 135 k-points) to 9 s (bands at 336 k-points) on 4 vCPUs (AMD EPYC), summing to 25 s.", "BoltzTraP2, band interpolation and Boltzmann transport, 2 runs (4 atoms, 4 bands): 7 s (135 irreducible k-points) and 8 s (336 irreducible k-points) on 4 vCPUs (AMD EPYC).", "Together these used 2.7 vCPU-minutes."]}}